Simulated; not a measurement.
{"formula": "La2Mg3Co2", "space_group": "C2/m", "property": "Bader charges", "method": {"name": "r²SCAN, with Bader's analysis of the density", "program": "our DFT code", "known_error": "In our tests on over 100 crystals, our DFT code's and VASP's mean charges of an element differed by 0.01 e in the median, and by about 0.3 e at most, in perchlorates, where our DFT code's match a calculation with all the electrons."}, "notes": ["Sites are numbered by element in the order of the structure's list, and are given only where an element's atoms differ by 0.05 e or more.", "A Bader charge is not an oxidation state: in a salt it's usually smaller, and in an alloy it also counts how the atoms share the space.", "Our own script averages the atoms' charges, and gives any maximum of the density on a bond between two like atoms of a non-metal or metalloid to those atoms.", "Electrons between the atoms, as in an electride, count as an atom's unless the density has a maximum there.", "The remaining notes are on the crystal's structure and ground state.", "r²SCAN puts the magnetic metals Cr, Fe and Co too low in energy beside many of their compounds, so one that has been made can seem unstable, most of all where that element is among its competing phases.", "r²SCAN can give a metal moments that are too large, or that the real one lacks, and can choose the wrong order."], "values": {"mean_charges_e": {"La": 1.09, "Mg": 0.63, "Co": -2.03}, "charges_of_unlike_sites_e": {"Mg1": 0.69, "Mg2": 0.6}, "mean_basin_volumes_Å3": {"La": 25.7, "Mg": 16.9, "Co": 31.2}}, "structure": {"cell": {"a": 10.419, "b": 4.33, "c": 7.346, "beta": 97.01}, "sites": [["La", "4i", 0.3689, 0, 0.6396], ["Mg", "2a", 0, 0, 0], ["Mg", "4i", 0.3278, 0, 0.1381], ["Co", "4i", 0.0661, 0, 0.6307]], "relaxed_in": "r²SCAN", "starting_structure": "a calculated one from the Alexandria database"}, "ground_state": {"method": "r²SCAN", "program": "our DFT code", "energy_above_hull_meV_per_atom": 109, "magnetic_order": "antiferromagnetic"}, "run_times": {"this_property": ["Our DFT code, r²SCAN single point with Bader charges (14 atoms, 320 k-points, spin-polarised): 2.6 min on 16 vCPUs (AMD EPYC)."]}}